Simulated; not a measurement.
{"formula": "La6NiIr2", "space_group": "P2_1/c", "property": "Mössbauer parameters", "of": {"nucleus": "193Ir"}, "method": {"name": "r²SCAN", "program": "dft", "known_error": "These runs use's own PAW data, which differ from the ground state's."}, "notes": ["Spin–orbit coupling is left out, which can move the gradients at and beside Ir. In our tests it moved some heavy elements' by next to nothing, and Bi's in Bi₂Se₃ by over half."], "values": {"sites": {"Ir": {"isomer_shift_mm_per_s": 3.1, "quadrupole_splitting_mm_per_s": -3.93, "Vzz_1e21_V_per_m2": -25.5, "asymmetry": 0.12, "Vzz_axis": "at 84° to its shortest bond (to La)"}}}, "structure": {"cell": {"a": 6.959, "b": 7.394, "c": 12.28, "beta": 120.31}, "sites": [["La", "4e", 0.0783, 0.064, 0.2481], ["La", "4e", 0.2775, 0.6799, 0.0926], ["La", "4e", 0.3807, 0.1758, 0.0626], ["Ni", "2a", 0, 0, 0], ["Ir", "4e", 0.3275, 0.1094, 0.7856]], "relaxed_in": "r²SCAN", "starting_structure": "a calculated one from the Alexandria database"}, "ground_state": {"method": "r²SCAN", "program": "dft", "energy_above_hull_meV_per_atom": 39, "magnetic_order": "none"}, "notes_on_the_results": {"notes": ["The parameters are for atoms at rest. Velocities are for the γ ray of 73 keV. The splitting has the sign of eQVzz, for the ground level's tabulated quadrupole moment Q of +751 mb (Stone, IAEA, INDC(NDS)-0833, 2021).", "By Löwdin's projections in the DFT code, Ir's d orbitals hold 8.09 electrons, and dxy + dx²−y² − (dxz + dyz)/2 − dz² is −0.06, with z along the axis of Vzz. These counts move charge from anions to cations, so they compare only between sites with like neighbours, and to about 0.03 electron. A positive imbalance makes Vzz more positive, but uneven p orbitals, which aren't counted, often outweigh it.", "The isomer shift is against Ir metal, from the density at the nucleus by a straight line that is fitted to the measured shifts of 7 sites. So few sites make the known error itself unsure, and five of them are complex ions, which we calculated in salts of our own choice."]}, "run_times": {"this_property": ["r²SCAN single point with electric field gradients (18 atoms, 360 k-points): 3.0 min on 16 vCPUs (Intel Xeon).", "r²SCAN single point with electric field gradients on a coarser k-mesh as a check (18 atoms, 168 k-points): 4.0 min on 4 vCPUs (Intel Xeon).", "r²SCAN single point (18 atoms, 168 k-points): 70 s on 16 vCPUs (Intel Xeon).", "Together these used 83 vCPU-minutes."]}}